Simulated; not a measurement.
{"formula": "BaMgPd", "space_group": "Cmcm", "property": "plasma frequency and Fermi velocity", "method": {"name": "r²SCAN+rVV10", "program": "The DFT code and BoltzTraP2 26.3.1", "known_error": "In our tests on 28 metals, its plasma frequencies missed the measured ones by 13% in the median and were mostly too high, most of all in the magnets Fe and FeSn, at 1.7 and 2.6 times the measured."}, "notes": ["BoltzTraP2 interpolated the bands from 1368 irreducible k-points. The sums over the Fermi surface are at 300 K, without spin–orbit coupling. The plasma frequency is Drude's, unscreened. All electrons are taken to have one mean free path λ, which isn't calculated. Correlations that make electrons heavier are left out."], "caution": "The crystal's structure or ground state is in some doubt; see the notes after the results.", "values": {"plasma_frequency_eV": 3.31, "rms_fermi_velocity_1e5_m_per_s": 4.67, "resistivity_times_mean_free_path_1e-16_ohm_m2": 23.4, "lowest_plasma_frequency_eV": 2.69, "highest_plasma_frequency_eV": 3.65, "resistivity_times_mean_free_path_along_best_axis_1e-16_ohm_m2": 19.3, "resistivity_times_mean_free_path_along_worst_axis_1e-16_ohm_m2": 33.2}, "structure": {"cell": {"a": 4.244, "b": 20.037, "c": 4.336}, "sites": [["Ba", "4c", 0, 0.0984, 0.25], ["Mg", "4c", 0, 0.7498, 0.25], ["Pd", "4c", 0, 0.3325, 0.25]], "relaxed_in": "r²SCAN+rVV10", "starting_structure": "a calculated one from the Alexandria database"}, "ground_state": {"method": "r²SCAN+rVV10", "program": "dft", "energy_above_hull_meV_per_atom": 51, "magnetic_order": "none"}, "notes_on_the_results": {"notes": ["The plasma frequency is 3.65 eV along a, 3.53 along c and 2.69 along b, with a root mean square of 3.31. On their own k-mesh, these sums have 0.59 states per eV and atom at the Fermi level.", "The resistivity times λ is 19.3 × 10⁻¹⁶ Ω m² along a, 21.6 along c and 33.2 along b, with a harmonic mean of 23.4.", "The remaining notes are on the crystal's structure and ground state.", "Another structure of this formula, one from OQMD in space group P4/nmm, lies 48 meV per atom below the crystal."]}, "run_times": {"this_property": ["r²SCAN+rVV10 single point with band energies (6 atoms, 270 k-points, bands at 85 k-points): 15 s on 4 vCPUs (AMD EPYC).", "r²SCAN+rVV10 single point with band energies, 6 runs (6 atoms, 270 k-points): from 5 s (bands at 224 k-points) to 41 s (bands at 1,368 k-points) on 16 vCPUs, summing to 92 s.", "BoltzTraP2, band interpolation and Boltzmann transport, 4 runs (6 atoms, 6 bands): from 4 s (85 irreducible k-points) to 12 s (1,368 irreducible k-points) on 4 vCPUs (Intel Xeon), summing to 25 s.", "Together these used 27 vCPU-minutes."]}}